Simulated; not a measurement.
{"formula": "SrSc3(BO3)4", "space_group": "R32", "property": "Bader charges", "method": {"name": "r²SCAN, with Bader's analysis of the density", "program": "our DFT code", "known_error": "In our tests on over 100 crystals, our DFT code's and VASP's mean charges of an element differed by 0.01 e in the median, and by about 0.3 e at most, in perchlorates, where our DFT code's match a calculation with all the electrons."}, "notes": ["A Bader charge is not an oxidation state: in a salt it's usually smaller, and in an alloy it also counts how the atoms share the space.", "Our own script averages the atoms' charges, and gives any maximum of the density on a bond between two like atoms of a non-metal or metalloid to those atoms.", "Electrons between the atoms, as in an electride, count as an atom's unless the density has a maximum there.", "The remaining notes are on the crystal's structure and ground state.", "Without a U, r²SCAN can turn an insulating oxide or halide with moments into a metal.", "r²SCAN can give a metal moments that are too large, or that the real one lacks, and can choose the wrong order."], "caution": "The crystal's structure or ground state is in some doubt; see the notes after the results.", "values": {"mean_charges_e": {"Sr": 1.68, "Sc": 2.18, "B": 2.43, "O": -1.49}, "mean_basin_volumes_Å3": {"Sr": 16.7, "Sc": 8.4, "B": 1.5, "O": 14.8}}, "structure": {"cell": {"a": 9.84, "c": 8.083}, "sites": [["Sr", "3a", 0, 0, 0], ["Sc", "9d", 0.5512, 0, 0], ["B", "3b", 0, 0, 0.5], ["B", "9e", 0.4467, 0, 0.5], ["O", "9e", 0.5871, 0, 0.5], ["O", "9e", 0.8603, 0, 0.5], ["O", "18f", 0.023, 0.2179, 0.1884]], "relaxed_in": "r²SCAN", "starting_structure": "a calculated one from the Alexandria database"}, "ground_state": {"method": "r²SCAN", "program": "our DFT code", "energy_above_hull_meV_per_atom": 40, "magnetic_order": "ferromagnetic", "kind_of_order_is_decided_in_this_method": false}, "notes_on_the_results": {"notes": ["The remaining notes are on the crystal's structure and ground state.", "The magnetic order is undecided, since no order with opposed spins was tried.", "The ground state's Fermi level lies about 0.3 eV below a gap of about 4.9 eV, with 1 hole between them for every 20 atoms. A functional without exact exchange, or a high symmetry, can spread out a carrier that the real crystal traps."]}, "run_times": {"this_property": ["Our DFT code, r²SCAN single point with Bader charges (20 atoms, 448 k-points, spin-polarised): 45 s on 16 vCPUs (AMD EPYC)."]}}